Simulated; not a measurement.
{"formula": "CaRuSb", "space_group": "P4/nmm", "property": "Mössbauer parameters", "of": {"nucleus": "121Sb"}, "method": {"name": "r²SCAN", "program": "dft", "known_error": "In our tests its isomer shifts missed 16 measured ones by 0.5 mm/s on average, and its quadrupole couplings missed 83 measured ones of various elements, three of them Sb's, by 10% in the median."}, "notes": ["The parameters are for atoms at rest. Velocities are for the γ ray of 37.13 keV. The coupling is eQVzz, for the ground level's tabulated quadrupole moment Q of −543 mb (Stone, IAEA, INDC(NDS)-0833, 2021).", "The isomer shift is against InSb, from the density at the nucleus by a straight line that is fitted to the measured shifts of 16 sites. In our tests that line put InSb itself at +0.47 mm/s, and not at zero. How well it ranks similar crystals hasn't been tested.", "Spin–orbit coupling is left out, which can move the gradients at and beside Sb. In our tests it moved some heavy elements' by next to nothing, and Bi's in Bi₂Se₃ by over half."], "structure": {"origin_choice": 2, "cell": {"a": 4.461, "c": 6.915}, "sites": [["Ca", "2c", 0.25, 0.25, 0.3071], ["Ru", "2a", 0.75, 0.25, 0], ["Sb", "2c", 0.25, 0.25, 0.7929]], "relaxed_in": "r²SCAN", "starting_structure": "a calculated one from the Alexandria database"}, "values": {"sites": {"Sb": {"isomer_shift_mm_per_s": 2.24, "quadrupole_coupling_mm_per_s": 2.04, "Vzz_1e21_V_per_m2": -4.66, "asymmetry": 0, "Vzz_axis": "along c"}}}, "ground_state": {"method": "r²SCAN", "program": "dft", "energy_above_hull_meV_per_atom": 113, "magnetic_order": "none"}, "notes_on_the_results": {"notes": ["By Löwdin's projections, Sb's valence shell holds 1.49 s and 3.65 p electrons, of which the p orbital along the axis of Vzz holds 1.28 electrons, and the two across it 1.19 each on average. These counts move charge from anions to cations, so they compare only between sites with like neighbours, and to about 0.03 electron. In our tests an imbalance of under 0.2 electron followed the gradient poorly. In a few test crystals an s electron was worth about −19 mm/s of shift, and a p electron +1."]}, "run_times": {"this_property": ["r²SCAN single point with electric field gradients (6 atoms, 2,704 k-points): 9 s on 16 vCPUs (AMD EPYC).", "r²SCAN single point with electric field gradients (6 atoms, 1,372 k-points): 12 s on 4 vCPUs (AMD EPYC).", "r²SCAN single point (6 atoms, 640 k-points): 12 s on 4 vCPUs (AMD EPYC).", "Together these used 4.0 vCPU-minutes."]}}